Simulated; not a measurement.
{"formula": "RhPt5Zn6", "space_group": "P2/m", "property": "plasma frequency and Fermi velocity", "method": {"name": "r²SCAN", "program": "The DFT code and BoltzTraP2 26.3.1", "known_error": "In our tests on 28 metals, its plasma frequencies missed the measured ones by 13% in the median and were mostly too high, most of all in the magnets Fe and FeSn, at 1.7 and 2.6 times the measured."}, "notes": ["BoltzTraP2 interpolated the bands from 2560 irreducible k-points. The sums over the Fermi surface are at 300 K, without spin–orbit coupling. The plasma frequency is Drude's, unscreened. All electrons are taken to have one mean free path λ, which isn't calculated. Correlations that make electrons heavier are left out."], "values": {"plasma_frequency_eV": 6.71, "rms_fermi_velocity_1e5_m_per_s": 10.0, "resistivity_times_mean_free_path_1e-16_ohm_m2": 11.4, "lowest_plasma_frequency_eV": 5.86, "highest_plasma_frequency_eV": 8.01, "resistivity_times_mean_free_path_along_best_axis_1e-16_ohm_m2": 8.23, "resistivity_times_mean_free_path_along_worst_axis_1e-16_ohm_m2": 14.6}, "structure": {"cell": {"a": 4.427, "b": 5.775, "c": 6.679, "beta": 100.59}, "sites": [["Rh", "1a", 0, 0, 0], ["Pt", "1b", 0, 0.5, 0], ["Pt", "2m", 0.335, 0, 0.6675], ["Pt", "2n", 0.3322, 0.5, 0.665], ["Zn", "2j", 0.5, 0.2468, 0], ["Zn", "4o", 0.1645, 0.2473, 0.3298]], "relaxed_in": "r²SCAN", "starting_structure": "a calculated one from the Alexandria database"}, "ground_state": {"method": "r²SCAN", "program": "dft", "energy_above_hull_meV_per_atom": 14, "magnetic_order": "none"}, "notes_on_the_results": {"notes": ["The plasma frequency is 8.01 eV at 25° from [101], 6.06 along [10−1] and 5.86 along b, with a root mean square of 6.71. On their own k-mesh, these sums have 0.24 states per eV and atom at the Fermi level.", "The resistivity times λ is 8.23 × 10⁻¹⁶ Ω m² at 25° from [101], 13.8 at 2° from [10−1] and 14.6 along b, with a harmonic mean of 11.4."]}, "run_times": {"this_property": ["r²SCAN single point with band energies, 9 runs (12 atoms, 270 k-points): from 14 s (bands at 135 k-points) to 28 s (bands at 320 k-points) on 16 vCPUs (AMD EPYC), summing to 3.4 min.", "BoltzTraP2, band interpolation and Boltzmann transport, 4 runs (12 atoms, 6 bands): from 11 s (135 irreducible k-points) to 39 s (2,560 irreducible k-points) on 4 vCPUs (Intel Xeon), summing to 79 s.", "Together these used 60 vCPU-minutes."]}}